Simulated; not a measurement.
{"formula": "Sc6Pd5Ge", "space_group": "Immm", "property": "surface energy and work function", "of": {"face": "(0 0 1)", "termination": "Sc2Pd2, with Sc2PdGe at 2.35 Å beneath it as cut"}, "method": {"name": "r²SCAN on a slab", "program": "dft", "known_error": "In our r²SCAN tests, work functions were 0.2 eV too low on average and up to 0.7 (37 faces of 16 crystals), and five elements' mean surface energies within 21% of measurement; compounds' are untested."}, "notes": ["The surface stress is rough: in our test on one face of a metal, it went from 0.8 to 1.9 N/m with the mesh and the thickness.", "The cut breaks 25.9 Sc–Pd (2.83 to 2.87 Å), 13.0 Pd–Pd (3.29 Å) and 13.0 Sc–Sc (3.29 Å) bonds per nm², for the two new faces together.", "The slab is bare and stoichiometric. A learned potential (PET-OMat) chose its cut and starting positions, from which r²SCAN relaxed it. A reconstruction may have been missed, and no other thickness was tried."], "structure": {"cell": {"a": 4.664, "b": 6.614, "c": 14.029}, "sites": [["Sc", "4g", 0, 0.2475, 0], ["Sc", "8l", 0, 0.2508, 0.3326], ["Pd", "2b", 0, 0.5, 0.5], ["Pd", "4i", 0, 0, 0.1659], ["Pd", "4j", 0.5, 0, 0.3315], ["Ge", "2c", 0.5, 0.5, 0]], "relaxed_in": "r²SCAN", "starting_structure": "a calculated one from the Alexandria database", "slab": {"atoms": 24, "thickness_A": 14.0, "surface_cell": {"a": 4.66, "b": 6.61, "gamma": 90.0}}}, "values": {"surface_energy_J_per_m2": 1.25, "work_function_eV": 3.63, "tensile_surface_stress_averaged_over_directions_N_per_m": 2.0, "outer_atoms_move_out_from_slab_middle_A": {"Pd": -0.28, "Sc": 0.05}}, "ground_state": {"method": "r²SCAN", "program": "dft", "energy_above_hull_meV_per_atom": 28, "magnetic_order": "none"}, "run_times": {"this_property": ["The learned potential PET-OMat, first guess at the structure, which DFT may not use (12 atoms): 10 s on 4 vCPUs (AMD EPYC).", "The learned potential PET-OMat, screening and relaxations of candidate slabs, 3 runs (at most 112 atoms): from 26 s (1 face) to 3.1 min (15 faces) on 16 vCPUs, summing to 4.6 min.", "r²SCAN relaxation in a fixed cell, 4 runs (cell with vacuum): from 38 s (60 atoms, 18 k-points, 5 steps) to 82 s (24 atoms, 64 k-points, 5 steps) on 16 vCPUs, summing to 3.8 min.", "r²SCAN single point, 8 runs: from 18 s (24 atoms, 108 k-points, cell with vacuum) to 1.8 min (24 atoms, 84 k-points, cell with vacuum) on 16 vCPUs, summing to 7.7 min.", "Together these used 4.3 vCPU-hours.", "These runs were for 4 cuts of its faces together."]}}